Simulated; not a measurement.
{"formula": "Mn2Pt2O7", "space_group": "Fd-3m", "property": "magnetic ground state among collinear orders", "method": {"name": "r²SCAN+U (U = 1.7 eV on Mn)", "program": "dft", "known_error": "On oxides and halides with a U in our tests, it told rightly whether a magnet has a net moment or is an antiferromagnet in 158 of 184, missed measured ordered moments by 0.3 μB on average, and gave an order to 10 of 11 that really have none. Its competing phases and elements may have used any of our builds. Put on one zero, their energies agreed within 0.13 meV per atom in nine of ten, but about one magnetic run in fifty ended in another state."}, "notes": ["The moments are spins alone, and a site's is that within a sphere whose radius is about 0.4 of its atom's shortest bond.", "A label such as O1 counts that element's sites, in the structure's order.", "The values with spin–orbit coupling rest on a further run, with no atom moved and the spins started along c. All the others leave it out.", "The polarisation is averaged over about 0.1 eV."], "caution": "Some of these results are doubtful; see the notes after them.", "values": {"magnetic_order": "ferromagnetic", "kind_of_order_is_decided_in_this_method": true, "net_moment_μB_per_formula_unit": 8.0, "magnetisation_T": 0.79, "site_moments_μB": {"Mn": 3.93, "Pt": -0.09, "O1": -0.27, "O2": -0.06}, "spin_polarisation_at_fermi_level_percent": 100, "whole_band_gap_of_the_insulating_spin_eV": 2.63, "with_spin_orbit": {"sizes_of_spin_moments_μB": {"Mn": 3.94, "O": {"from": 0.05, "to": 0.27}}, "net_spin_moment_μB_per_formula_unit": 8.03}, "without_it_on_the_same_k_points": {"sizes_of_spin_moments_μB": {"Mn": 3.93, "O": {"from": 0.06, "to": 0.27}}, "net_spin_moment_μB_per_formula_unit": 8.0}, "list_of_orders": [{"order": "parallel spins", "energy_meV_per_magnetic_atom": 0}, {"order": "spins opposed in 1/4 of the Mn–Mn pairs at 3.46 Å and half at 6.00 Å", "energy_meV_per_magnetic_atom": 55}, {"order": "spins opposed in 1/3 of the Mn–Mn pairs at 3.46 Å and 2/3 at 6.00 Å", "energy_meV_per_magnetic_atom": 76}, {"order": "spins opposed in 2/3 of the Mn–Mn pairs at 3.46 Å and 2/3 at 6.00 Å", "energy_meV_per_magnetic_atom": 129}]}, "structure": {"origin_choice": 2, "cell": {"a": 9.798}, "sites": [["Mn", "16c", 0, 0, 0], ["Pt", "16d", 0.5, 0.5, 0.5], ["O", "8a", 0.125, 0.125, 0.125], ["O", "48f", 0.4038, 0.125, 0.125]], "relaxed_in": "r²SCAN+U (U = 1.7 eV on Mn)", "starting_structure": "a calculated one from the Alexandria database"}, "ground_state": {"method": "r²SCAN+U", "program": "dft", "energy_above_hull_meV_per_atom": 58}, "notes_on_the_results": {"notes": ["By their coarse meshes of k-points, the list's energies can be several meV off.", "This is the lowest state found from ten collinear starts. The list's distances and energies, per Mn, are from rougher runs with fewer k-points, on the structure relaxed from parallel spins. With the two compared states relaxed and with the full k-points, the best other state lies 52 meV per Mn higher. The list leaves out further states, from +129 up.", "The Mn ions lie on a symmetry axis and, by a rough count from the net moment, may have their d level partly filled, and no run started from a Jahn–Teller distortion that alternates from ion to ion. So r²SCAN+U could have missed a gap that needs such a distortion, or an order of the orbitals or charges.", "The electrons with a U may settle in several states, and this is the lowest that a search found in this cell.", "It is a half-metal, with its gap in the minority spin.", "The crystal comes out as a metal with its U, which suits insulators: a U favours moments, and an order of charges or orbitals that would open a gap can be missed."]}}